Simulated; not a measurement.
{"formula": "C10H6BrN3S", "space_group": "P-1", "property": "electric field gradients and quadrupole couplings", "method": {"name": "r²SCAN+rVV10", "program": "dft", "known_error": "In our tests on 74 crystals, 83 quadrupole couplings of various elements lay typically 10% from the measured ones, and within 25% four times in five, though small ones can be far off."}, "notes": ["The gradients are for atoms at rest. Vzz is the tensor's principal value of largest size. A coupling is the size of eQVzz/h, for the isotope's tabulated quadrupole moment Q (Stone, IAEA, INDC(NDS)-0833, 2021). A site's number counts its element's sites in the structure's order.", "Our tests had no ²H, and no ¹⁴N in a molecule. Where water or a CH₃, NH₃ or NH₄ group turns, a measured coupling is an average, and can be far smaller.", "The remaining notes are on the crystal's structure and ground state.", "In a crystal of molecules, the gap in r²SCAN+rVV10 was typically 35 to 45% narrower than by G₀W₀ in our tests."], "structure": {"cell": {"a": 6.657, "b": 8.08, "c": 9.369, "alpha": 86, "beta": 89.17, "gamma": 76.94}, "sites": [["C", "2i", 0.0061, 0.2907, 0.4595], ["C", "2i", 0.0916, 0.4933, 0.7827], ["C", "2i", 0.1151, 0.4391, 0.2583], ["C", "2i", 0.1414, 0.0899, 0.6714], ["C", "2i", 0.1691, 0.3323, 0.3805], ["C", "2i", 0.2009, 0.6438, 0.5812], ["C", "2i", 0.2524, 0.5324, 0.7025], ["C", "2i", 0.3203, 0.894, 0.863], ["C", "2i", 0.3502, 0.0747, 0.6664], ["C", "2i", 0.4537, 0.9607, 0.7774], ["H", "2i", 0.1239, 0.4077, 0.8782], ["H", "2i", 0.2366, 0.4729, 0.1921], ["H", "2i", 0.3291, 0.2872, 0.4113], ["H", "2i", 0.4126, 0.4792, 0.7299], ["H", "2i", 0.3813, 0.0688, 0.207], ["H", "2i", 0.4291, 0.1434, 0.5897], ["N", "2i", 0.0088, 0.8109, 0.4192], ["N", "2i", 0.211, 0.8073, 0.3898], ["N", "2i", 0.3255, 0.7083, 0.4853], ["S", "2i", 0.0659, 0.9685, 0.813], ["Br", "2i", 0.3888, 0.7347, 0.0188]], "relaxed_in": "r²SCAN+rVV10", "starting_structure": "a measured one from the Crystallography Open Database"}, "values": {"sites": {"C1": {"Vzz_1e21_V_per_m2": -2.74, "asymmetry": 0.3}, "C2": {"Vzz_1e21_V_per_m2": 2.74, "asymmetry": 0.08}, "C3": {"Vzz_1e21_V_per_m2": 2.9, "asymmetry": 0.06}, "C4": {"Vzz_1e21_V_per_m2": 2.45, "asymmetry": 0.19}, "C5": {"Vzz_1e21_V_per_m2": 2.39, "asymmetry": 0.54}, "C6": {"Vzz_1e21_V_per_m2": -2.06, "asymmetry": 0.45}, "C7": {"Vzz_1e21_V_per_m2": 2.74, "asymmetry": 0.26}, "C8": {"Vzz_1e21_V_per_m2": 3.09, "asymmetry": 0.02}, "C9": {"Vzz_1e21_V_per_m2": 1.76, "asymmetry": 0.58}, "C10": {"Vzz_1e21_V_per_m2": 1.89, "asymmetry": 0.36}, "H1": {"Vzz_1e21_V_per_m2": 2.87, "asymmetry": 0.06, "isotope": "2H", "quadrupole_coupling_size_MHz": 0.198, "highest_NQR_line_MHz": 0.152}, "H2": {"Vzz_1e21_V_per_m2": 2.9, "asymmetry": 0.06, "isotope": "2H", "quadrupole_coupling_size_MHz": 0.2, "highest_NQR_line_MHz": 0.154}, "H3": {"Vzz_1e21_V_per_m2": 2.82, "asymmetry": 0.09, "isotope": "2H", "quadrupole_coupling_size_MHz": 0.195, "highest_NQR_line_MHz": 0.151}, "H4": {"Vzz_1e21_V_per_m2": 2.93, "asymmetry": 0.06, "isotope": "2H", "quadrupole_coupling_size_MHz": 0.202, "highest_NQR_line_MHz": 0.155}, "H5": {"Vzz_1e21_V_per_m2": 2.94, "asymmetry": 0.06, "isotope": "2H", "quadrupole_coupling_size_MHz": 0.203, "highest_NQR_line_MHz": 0.155}, "H6": {"Vzz_1e21_V_per_m2": 2.86, "asymmetry": 0.09, "isotope": "2H", "quadrupole_coupling_size_MHz": 0.197, "highest_NQR_line_MHz": 0.152}, "N1": {"Vzz_1e21_V_per_m2": -6.75, "asymmetry": 0.28, "isotope": "14N", "quadrupole_coupling_size_MHz": 3.34, "highest_NQR_line_MHz": 2.74}, "N2": {"Vzz_1e21_V_per_m2": -9.02, "asymmetry": 0.79, "isotope": "14N", "quadrupole_coupling_size_MHz": 4.46, "highest_NQR_line_MHz": 4.23}, "N3": {"Vzz_1e21_V_per_m2": -9.0, "asymmetry": 0.24, "isotope": "14N", "quadrupole_coupling_size_MHz": 4.45, "highest_NQR_line_MHz": 3.6}, "S": {"Vzz_1e21_V_per_m2": 18.4, "asymmetry": 0.77, "isotope": "33S", "quadrupole_coupling_size_MHz": 30.9, "highest_NQR_line_MHz": 16.9}, "Br": {"Vzz_1e21_V_per_m2": 79.8, "asymmetry": 0.02, "Vzz_axis": "towards a neighbouring C", "isotope": "79Br", "quadrupole_coupling_size_MHz": 595, "highest_NQR_line_MHz": 298}}}, "ground_state": {"method": "r²SCAN+rVV10", "program": "dft", "energy_above_hull_meV_per_atom": 370, "magnetic_order": "none"}, "notes_on_the_results": {"notes": ["By Löwdin's projections, Br's p orbital along the axis of Vzz holds 1.17 electrons, and the two across it 1.94 each on average. These counts move charge from anions to cations, so they compare only between sites with like neighbours, and to about 0.03 electron. In our tests such counts followed large changes of a gradient, but not always those of about 10%.", "The remaining notes are on the crystal's structure and ground state.", "Its volume ends 6% smaller than in the measured structure from which it began. The calculation leaves out thermal and zero-point expansion."]}, "run_times": {"this_property": ["r²SCAN+rVV10 single point with electric field gradients (42 atoms, 80 k-points): 20 s on 16 vCPUs (AMD EPYC).", "r²SCAN+rVV10 single point (42 atoms, 80 k-points): 26 s on 16 vCPUs (AMD EPYC).", "Together these used 12 vCPU-minutes."]}}